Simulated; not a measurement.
{"formula": "Ca4AgIn", "space_group": "P2_1/m", "property": "electric field gradients and quadrupole couplings", "method": {"name": "r²SCAN", "program": "dft", "known_error": "In our tests on 74 crystals, 83 quadrupole couplings of various elements lay typically 10% from the measured ones, and within 25% four times in five, though small ones can be far off."}, "notes": ["The gradients are for atoms at rest. Vzz is the tensor's principal value of largest size. A coupling is the size of eQVzz/h, for the isotope's tabulated quadrupole moment Q (Stone, IAEA, INDC(NDS)-0833, 2021). A site's number counts its element's sites in the structure's order.", "Spin–orbit coupling is left out, which can move the gradients at and beside In. In our tests it moved some heavy elements' by next to nothing, and Bi's in Bi₂Se₃ by over half."], "caution": "Some of these results are doubtful; see the notes after them.", "structure": {"cell": {"a": 5.769, "b": 7.403, "c": 8.99, "beta": 100.32}, "sites": [["Ca", "2e", 0.1526, 0.25, 0.0667], ["Ca", "2e", 0.7817, 0.25, 0.6245], ["Ca", "4f", 0.3148, 0.5131, 0.7344], ["Ag", "2e", 0.6329, 0.25, 0.9548], ["In", "2e", 0.2293, 0.25, 0.4238]], "relaxed_in": "r²SCAN", "starting_structure": "a calculated one from the Alexandria database"}, "values": {"sites": {"Ca1": {"Vzz_1e21_V_per_m2": 1.79, "asymmetry": 0.27, "isotope": "43Ca", "quadrupole_coupling_size_MHz": 1.76, "highest_NQR_line_MHz": 0.375}, "Ca2": {"Vzz_1e21_V_per_m2": -0.73, "asymmetry": 0.25, "isotope": "43Ca", "quadrupole_coupling_size_MHz": 0.718, "highest_NQR_line_MHz": 0.153}, "Ca3": {"Vzz_1e21_V_per_m2": -1.47, "asymmetry": 0.95, "isotope": "43Ca", "quadrupole_coupling_size_MHz": 1.45, "highest_NQR_line_MHz": 0.281}, "Ag": {"Vzz_1e21_V_per_m2": 4.0, "asymmetry": 0.47}, "In": {"Vzz_1e21_V_per_m2": -4.41, "asymmetry": 0.78, "Vzz_axis": "towards a neighbouring Ca", "isotope": "115In", "quadrupole_coupling_size_MHz": 82.3, "highest_NQR_line_MHz": 13.0}}}, "ground_state": {"method": "r²SCAN", "program": "dft", "energy_above_hull_meV_per_atom": 70, "magnetic_order": "none"}, "notes_on_the_results": {"notes": ["By Löwdin's projections, In's p orbital along the axis of Vzz holds 1.06 electrons, and the two across it 0.99 each on average. These counts move charge from anions to cations, so they compare only between sites with like neighbours, and to about 0.03 electron. In our tests an imbalance of under 0.2 electron followed the gradient poorly.", "At Ca1, Ca2, Ca3 and Ag, a coarser mesh of k-points may change the gradient by up to a quarter, or by 0.04 × 10²¹ V/m² where it is small.", "Where the asymmetry is near 1, Vzz's sign and axis say little."]}, "run_times": {"this_property": ["r²SCAN single point with electric field gradients, 2 runs (12 atoms): 13 s (270 k-points) and 25 s (528 k-points) on 16 vCPUs (AMD EPYC).", "r²SCAN single point (12 atoms, 270 k-points): 23 s on 16 vCPUs (AMD EPYC).", "Together these used 16 vCPU-minutes."]}}